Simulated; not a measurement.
{"formula": "ScAl(BO3)2", "space_group": "R-3", "property": "large polarons", "method": {"name": "r²SCAN, by Fröhlich's model and Feynman's solution of it, from the band masses, the Born charges and the vibrations at Γ", "program": "dft", "known_error": "In our tests on six simple semiconductors and halides, the electrons' coupling lay within 20% of the value that follows from measurements in five (listed by Devreese, arXiv:cond-mat/0004497) and was half of it in CuCl (whose measured phonon we took from memory), and holes, edges of d or f bands and compounds of Pb, Bi or Po weren't tested."}, "notes": ["Masses are in electron masses, at the polar phonons' energy from each band edge, and α is the Fröhlich coupling. The model leaves out short-range forces, which can trap a carrier whatever its α.", "Here k is in the reciprocal vectors of the cell that is given.", "The remaining notes are on the crystal's structure and ground state.", "The gap in r²SCAN is typically 20 to 30% too narrow, by our tests."], "structure": {"cell": {"a": 4.603, "c": 14.594}, "sites": [["Sc", "3a", 0, 0, 0], ["Al", "3b", 0, 0, 0.5], ["B", "6c", 0, 0, 0.2425], ["O", "18f", 0.0226, 0.3097, 0.2443]], "relaxed_in": "r²SCAN", "starting_structure": "a calculated one, made by putting other elements into a structure from the Materials Project or the Crystallography Open Database and relaxing it with the learned potential PET-OMat"}, "values": {"electron_frohlich_coupling": 5.1, "electron_polaron_binding_meV": 481, "electron_polaron_mass_m_e": null, "hole_frohlich_coupling": 3.65, "hole_polaron_binding_meV": 338, "hole_polaron_mass_m_e": 4.9, "mean_longitudinal_polar_phonon_meV": 88}, "ground_state": {"method": "r²SCAN", "program": "dft", "energy_above_hull_meV_per_atom": 2, "magnetic_order": "none"}, "notes_on_the_results": {"notes": ["ε∞ is 3.37 and ε₀ is 10.9, and 1/ε∞ − 1/ε₀, as a mean over directions, is 0.205. The longitudinal polar modes that screen most lie between 41 and 174 meV. One mean stands for them only roughly.", "Electrons, at the zone-boundary point k = (0, 0.5, 1): the conductivity mass is 3.3, and α uses ⟨√m⟩² = 3.7. Summed over the polar modes, α is 5.10, and with a mean phonon of 87 meV the length √(ħ/2mω) is 3.4 Å. The polaron is bound by 481 meV, and its mass is 22. With the band's anisotropy, the coupling is taken to add to the polaron's mass as α = 5.97 would in a round band. By direction and band, the masses run from about 1.7 to 9.1 or more, so one mass stands for them only roughly. The polaron's mass counts as no value, since at so strong a coupling it rises steeply with any error in α, and the carrier may trap itself.", "Holes, at Γ: the conductivity mass is 2.0, and α uses ⟨√m⟩² = 1.9, over 2 bands. Summed over the polar modes, α is 3.65, and with a mean phonon of 88 meV the length √(ħ/2mω) is 4.7 Å. The polaron is bound by 338 meV, and its mass is 4.9. The bands' mixing, which is left out, would make the polaron heavier. By direction and band, the masses run from about 0.69 to 4.9 or more, so one mass stands for them only roughly. So heavy a carrier, with so short a length, may really be a small polaron, which this model doesn't describe. Another valley at a point near k = (0.53, −0.12, 0.72), 0.13 eV further from the gap, is left out."]}, "run_times": {"this_property": ["r²SCAN DFPT Γ-point phonons, permittivity and Born charges with their ground state (10 atoms, 100 k-points, further k-points of its own for the field's response): 27 s on 4 vCPUs (Intel Xeon 6975P-C).", "r²SCAN single point with band energies, 5 runs (10 atoms, 100 k-points): from 4 s (bands at 1 k-point) to 13 s (bands at 189 k-points) on 4 vCPUs (AMD EPYC), summing to 35 s.", "Together these used 4.1 vCPU-minutes."]}}